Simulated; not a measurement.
{"formula": "Y6Au2Zn", "space_group": "Immm", "property": "orbital make-up of the electronic states", "method": {"name": "r²SCAN, with Löwdin's projections of the states", "program": "our DFT code", "known_error": "In our tests on 61 crystals, our DFT code and VASP agreed within 0.05 eV on a centre and 1 point on a share nine times in ten, but another choice of orbitals often changes a share by 10 to 60% of itself, and typically moves a centre by 0.1 eV, or by 0.3 for an early metal's d and 0.7 for a metal's p."}, "notes": ["Our DFT code projects the states on free atoms' orbitals, made orthogonal by Löwdin's method, and our own script averages over energy, so counts and shares are approximate.", "A shell's centre is the mean energy of the middle 80% of its filled states, over all its element's atoms, and its marks are the means around their 10% and 90% points. Its count includes its share of the bonds, so a formally empty shell has one too.", "In our tests against measurement (in arXiv:1505.05245 and arXiv:2007.11150), r²SCAN put the d states of Zn and Cd 1.6 to 3.2 eV too high.", "Energies are from the Fermi level, and states are counted down to −12 eV, or −17 for Y 4d and Zn 3d. A shell may have gaps between its marks, so its centre is a mean and needn't be a level. Weight in a distant band can pull a mark far out, and the centre too.", "Densities of states are of both spins, and are converged to about 5%, except beside narrow peaks and in dips. Those at the Fermi level are averaged over about 0.1 eV, so beside a steep edge they take in its tail.", "The rest of the states lies in shells that aren't named, such as most elements' outer s, or in no orbital, as between the atoms. Most metals' empty p shells aren't projected on, so their neighbours' counts and shares take in part of that weight.", "The d shell of Y is wide enough to take in part of the neighbours' states, so its weight in the filled states and at the Fermi level can be too high.", "These states are calculated without spin–orbit coupling, which would split Au 5d."], "values": {"filled_shells": {"Y 4d": {"electrons_per_atom": 2.1, "centre_eV": -1.42, "lower_mark_eV": -4.9, "upper_mark_eV": -0.2}, "Au 5d": {"electrons_per_atom": 9.5, "centre_eV": -5.37, "lower_mark_eV": -5.9, "upper_mark_eV": -4.7}, "Zn 3d": {"electrons_per_atom": 9.9, "centre_eV": -6.92, "lower_mark_eV": -7.2, "upper_mark_eV": -6.6}}, "states_at_the_fermi_level_per_eV_per_atom": 0.86, "mean_states_per_eV_per_atom_in_ranges_from_the_fermi_level": {"−1.5 to 0 eV": 0.81, "−0.3 to 0 eV": 0.89, "0 to 0.3 eV": 0.86, "0 to 1.5 eV": 1.11}, "shares_at_the_fermi_level_percent": {"Y 4d": 75, "Au 5d": 2, "the rest": 24}, "states_at_the_fermi_level_per_eV_per_atom_of_its_element": {"Y 4d": 0.96, "Au 5d": 0.064, "Zn 3d": 0.011}}, "structure": {"cell": {"a": 9.675, "b": 9.769, "c": 10.281}, "sites": [["Y", "8l", 0, 0.307, 0.2391], ["Y", "8m", 0.2107, 0, 0.1696], ["Y", "8n", 0.2791, 0.3224, 0], ["Au", "4g", 0, 0.1539, 0], ["Au", "4i", 0, 0, 0.3634], ["Zn", "2b", 0, 0.5, 0.5], ["Zn", "2d", 0.5, 0, 0.5]], "relaxed_in": "r²SCAN", "starting_structure": "a guess, made by putting other elements into a known structure and scaling its cell"}, "ground_state": {"method": "r²SCAN", "program": "our DFT code", "energy_above_hull_meV_per_atom": 76, "magnetic_order": "none"}, "notes_on_the_results": {"notes": ["Within 1.5 eV of the Fermi level the density of states, per eV and atom and averaged over about 0.1 eV, is highest (1.54) at +0.85 eV. Within 1.5 eV of the Fermi level it is lowest (0.48) at the lower end of that range."]}, "run_times": {"this_property": ["Our DFT code, r²SCAN single point with density of states (18 atoms, 5×5×5 k-mesh, 10×10×10 k-mesh for the density of states): 2.2 min on 16 vCPUs (Intel Xeon)."]}}